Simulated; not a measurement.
{"formula": "Ir3Si5", "space_group": "P2_1/c", "property": "surface energy and band edges", "of": {"face": "(1 0 -1)", "termination": "4 Si, with Ir at 0.40 Å beneath it as cut"}, "method": {"name": "r²SCAN on a slab, with HSE06 for the band edges that are marked so", "program": "dft", "known_error": "In our tests on ten faces, ionisation energies were on average 0.4 eV off in HSE06 and 0.8 in r²SCAN, and up to 1.1 and 1.7 too low (MgO), and seven faces' affinities 0.3 and 0.4 eV off on average, and up to 0.9 and 1.2; the surface energy is untested."}, "notes": ["The band edges given are the crystal's own.", "Broken Si–Si bonds may be left dangling, and a face that rebonds can have a far lower energy and other band edges.", "The surface stress is rough: in our test on one face of a metal, it went from 0.8 to 1.9 N/m with the mesh and the thickness.", "The slab is bare and stoichiometric. A learned potential (PET-OMat) chose its cut and starting positions, from which r²SCAN relaxed it, with its middle held. A reconstruction may have been missed.", "The values leave out spin–orbit coupling.", "The remaining notes are on the crystal's structure and ground state.", "In an intermetallic compound, boride, carbide or silicide of a transition metal, the gap in r²SCAN can be too wide as well as too narrow."], "caution": "Some of these results are doubtful; see the notes after them.", "values": {"surface_energy_J_per_m2": 1.63, "ionisation_energy_eV": 5.06, "electron_affinity_eV": 3.97, "ionisation_energy_hse06_eV": 5.2, "electron_affinity_hse06_eV": 3.69, "work_function_eV": 4.8, "gap_at_face_eV": 0.0, "tensile_surface_stress_averaged_over_directions_N_per_m": -0.1, "outer_atoms_move_out_from_slab_middle_A": {"Si": {"least": -0.26, "greatest": -0.14}}}, "structure": {"cell": {"a": 6.427, "b": 14.223, "c": 11.563, "beta": 116.51}, "sites": [["Ir", "4e", 0.0491, 0.2475, 0.2557], ["Ir", "4e", 0.0801, 0.5432, 0.2725], ["Ir", "4e", 0.2332, 0.6642, 0.9941], ["Ir", "4e", 0.236, 0.6662, 0.6329], ["Ir", "4e", 0.4283, 0.0983, 0.1111], ["Ir", "4e", 0.4324, 0.0933, 0.6033], ["Si", "4e", 0.0482, 0.1495, 0.0912], ["Si", "4e", 0.0732, 0.1573, 0.4316], ["Si", "4e", 0.1339, 0.1094, 0.6716], ["Si", "4e", 0.1387, 0.1133, 0.8912], ["Si", "4e", 0.2569, 0.5105, 0.924], ["Si", "4e", 0.2587, 0.5123, 0.7052], ["Si", "4e", 0.328, 0.5566, 0.165], ["Si", "4e", 0.3507, 0.5627, 0.5086], ["Si", "4e", 0.3827, 0.7482, 0.8562], ["Si", "4e", 0.4473, 0.2197, 0.3066]], "relaxed_in": "r²SCAN", "starting_structure": "a calculated one from the Materials Project", "slab": {"atoms": 192, "thickness_A": 19.1, "surface_cell": {"a": 10.42, "b": 14.22, "gamma": 90.0}}}, "ground_state": {"method": "r²SCAN", "program": "dft", "energy_above_hull_meV_per_atom": 0, "magnetic_order": "none"}, "notes_on_the_results": {"notes": ["The face has states of its own at the Fermi level. Moments or a larger reconstruction could open a gap and lower the energy.", "The band edges in HSE06 rest on its gap for the crystal, of 1.50 eV. In our tests on eight semiconductors of Ru or Ir, HSE06's gaps were 0.3 eV wider than measured on average, and r²SCAN's were the nearer in six.", "HSE06 was run on a mesh that is coarse for a slab with no gap, so its band edges are less sure.", "The cut breaks 14.8 Ir–Si (2.39 to 2.50 Å) and 1.3 Si–Si (2.54 Å) bonds per nm², besides 4.0 Ir–Ir (2.93 to 3.01 Å) contacts, for the two new faces together."]}, "run_times": {"this_property": ["The learned potential PET-OMat, first guess at the structure, which DFT may not use (64 atoms): 19 s on 4 vCPUs (AMD EPYC).", "The learned potential PET-OMat, screening and relaxations of candidate slabs, 4 runs: from 3.0 min (at most 128 atoms, 1 face) to 9.1 min (at most 128 atoms, 9 faces) on 16 vCPUs, summing to 22 min.", "r²SCAN relaxation in a fixed cell, 11 runs (cell with vacuum): from 42 s (64 atoms, 6 k-points, 5 steps) to 11 min (128 atoms, 24 k-points, 7 steps) on 16 vCPUs (AMD EPYC), summing to 45 min.", "r²SCAN single point, 15 runs: from 31 s (64 atoms, 8 k-points, cell with vacuum) to 13 min (128 atoms, 54 k-points, cell with vacuum) on 16 vCPUs (AMD EPYC), summing to 56 min.", "r²SCAN single point with band energies, 4 runs: from 17 s (64 atoms, 8 k-points, bands at 1 k-point) to 15 min (192 atoms, 24 k-points, bands at 14 k-points, cell with vacuum) on 16 vCPUs (AMD EPYC), summing to 25 min.", "HSE06 single point with band energies (64 atoms, 6 k-points, bands at 3 k-points): 62 s on 32 vCPUs (AMD EPYC).", "HSE06 single point, 2 runs (128 atoms, cell with vacuum): 2.0 h (3 k-points) and 7.3 h (4 k-points) on 32 vCPUs.", "HSE06 single point, 2 runs (64 atoms, 8 k-points, cell with vacuum): 4.8 to 5.4 min each on 16 vCPUs (AMD EPYC).", "Together these used 339 vCPU-hours.", "These runs were for 4 cuts of its faces together."]}}